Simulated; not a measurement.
{"formula": "CsGaBP2O8(OH)", "space_group": "P2_1/c", "property": "orbital make-up of the electronic states", "method": {"name": "r²SCAN, with Löwdin's projections of the states", "program": "our DFT code", "known_error": "In our tests on 61 crystals, our DFT code and VASP agreed within 0.05 eV on a centre and 1 point on a share nine times in ten, but another choice of orbitals often changes a share by 10 to 60% of itself, and typically moves a centre by 0.1 eV, or by 0.3 for an early metal's d and 0.7 for a metal's p."}, "notes": ["Our DFT code projects the states on free atoms' orbitals, made orthogonal by Löwdin's method, and our own script averages over energy, so counts and shares are approximate.", "A shell's centre is the mean energy of the middle 80% of its filled states, over all its element's atoms, and its marks are the means around their 10% and 90% points. Its count includes its share of the bonds, so a formally empty shell has one too.", "What a shell has below the lowest energy that is counted, as in the 2s bands of N, O and F, is left out, so its count can be short.", "Energies are from the valence-band top, and states are counted down to −12 eV, or −17 for Cs 5p and Ga 4s. A shell may have gaps between its marks, so its centre is a mean and needn't be a level. Weight in a distant band can pull a mark far out, and the centre too.", "The shares of the highest filled and the lowest empty state are means over any states that are degenerate with them. Those within 0.3 eV can differ, since a flatter band nearby can outweigh that state.", "The empty d shell of Cs isn't projected on, so the other atoms' shares take in part of that weight.", "These states are calculated without spin–orbit coupling, which would split Cs 5p.", "The remaining notes are on the crystal's structure and ground state.", "The gap in r²SCAN is typically 20 to 30% too narrow, by our tests."], "caution": "Some of these results are doubtful; see the notes after them.", "values": {"filled_shells": {"Cs 5p": {"electrons_per_atom": 6.0, "centre_eV": -5.49, "lower_mark_eV": -5.9, "upper_mark_eV": -4.1}, "Ga 4s": {"electrons_per_atom": 0.5, "centre_eV": -7.32, "lower_mark_eV": -9.0, "upper_mark_eV": -3.8}, "Ga 4p": {"electrons_per_atom": 0.8, "centre_eV": -5.07, "lower_mark_eV": -7.3, "upper_mark_eV": -2.2}, "H 1s": {"electrons_per_atom": 0.3, "centre_eV": -6.88, "lower_mark_eV": -8.4, "upper_mark_eV": -3.4}, "B 2p": {"electrons_per_atom": 1.1, "centre_eV": -6.63, "lower_mark_eV": -8.9, "upper_mark_eV": -3.5}, "P 3p": {"electrons_per_atom": 1.1, "centre_eV": -5.23, "lower_mark_eV": -8.0, "upper_mark_eV": -2.4}, "O 2p": {"electrons_per_atom": 5.0, "centre_eV": -2.95, "lower_mark_eV": -7.3, "upper_mark_eV": -0.5}}, "shares_within_0.3_eV_of_the_valence_band_top_percent": {"O 2p": 98, "the rest": 2}, "shares_within_0.3_eV_of_the_conduction_band_bottom_percent": {"Ga 4s": 18, "H 1s": 11, "O 2p": 6, "P 3p": 2, "Ga 4p": 2, "B 2p": 1, "the rest": 61}, "shares_of_the_highest_filled_state_percent": {"O 2p": 98, "the rest": 1}, "shares_of_the_lowest_empty_state_percent": {"Ga 4s": 17, "H 1s": 10, "O 2p": 4, "P 3p": 2, "Ga 4p": 1, "the rest": 66}}, "structure": {"cell": {"a": 9.361, "b": 8.685, "c": 9.655, "beta": 103.95}, "sites": [["Cs", "4e", 0.1947, 0.1147, 0.0552], ["Ga", "4e", 0.2, 0.6552, 0.9308], ["H", "4e", 0.399, 0.0546, 0.506], ["B", "4e", 0.3414, 0.0386, 0.6998], ["P", "4e", 0.0716, 0.5703, 0.2029], ["P", "4e", 0.4148, 0.7291, 0.719], ["O", "4e", 0.0739, 0.5118, 0.8069], ["O", "4e", 0.077, 0.6604, 0.0689], ["O", "4e", 0.0966, 0.6703, 0.3367], ["O", "4e", 0.1973, 0.0549, 0.7306], ["O", "4e", 0.3136, 0.0322, 0.5416], ["O", "4e", 0.343, 0.6305, 0.8132], ["O", "4e", 0.3439, 0.714, 0.5611], ["O", "4e", 0.421, 0.1788, 0.7552], ["O", "4e", 0.4233, 0.5985, 0.2661]], "relaxed_in": "r²SCAN", "starting_structure": "a measured one from the Crystallography Open Database"}, "ground_state": {"method": "r²SCAN", "program": "our DFT code", "energy_above_hull_meV_per_atom": 0, "magnetic_order": "none"}, "notes_on_the_results": {"notes": ["The highest energy at which Cs 5p holds most of the states is −5.32 eV, with no empty range between that and the next filled states.", "The rest of the states lies in shells that aren't named, such as most elements' outer s, or in no orbital, as between the atoms. At the conduction-band bottom it is so large that the named shells are a poor description. Most metals' empty p shells aren't projected on, so their neighbours' counts and shares take in part of that weight."]}, "run_times": {"this_property": ["Our DFT code, r²SCAN single point with density of states (60 atoms, 3×3×3 k-mesh, 252-point k-mesh for the density of states): 5.8 min on 16 vCPUs (AMD EPYC)."]}}